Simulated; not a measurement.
{"formula": "Hf4RhN2", "space_group": "Cmcm", "property": "Bader charges", "method": {"name": "r²SCAN, with Bader's analysis of the density", "program": "our DFT code", "known_error": "In our tests on over 100 crystals, our DFT code's and VASP's mean charges of an element differed by 0.01 e in the median, and by about 0.3 e at most, in perchlorates, where our DFT code's match a calculation with all the electrons."}, "notes": ["Sites are numbered by element in the order of the structure's list, and are given only where an element's atoms differ by 0.05 e or more.", "A Bader charge is not an oxidation state: in a salt it's usually smaller, and in an alloy it also counts how the atoms share the space.", "Our own script averages the atoms' charges, and gives any maximum of the density on a bond between two like atoms of a non-metal or metalloid to those atoms.", "Electrons between the atoms, as in an electride, count as an atom's unless the density has a maximum there.", "The values leave out spin–orbit coupling."], "structure": {"cell": {"a": 3.265, "b": 11.018, "c": 11.643}, "sites": [["Hf", "4a", 0, 0, 0], ["Hf", "4c", 0, 0.4253, 0.25], ["Hf", "8f", 0, 0.2673, 0.6092], ["Rh", "4c", 0, 0.1095, 0.25], ["N", "8f", 0, 0.3661, 0.0582]], "relaxed_in": "r²SCAN", "starting_structure": "a calculated one from the Alexandria database"}, "values": {"mean_charges_e": {"Hf": 1.59, "Rh": -2.39, "N": -1.99}, "charges_of_unlike_sites_e": {"Hf1": 1.81, "Hf2": 1.25, "Hf3": 1.66}, "mean_basin_volumes_Å3": {"Hf": 13.7, "Rh": 24.8, "N": 12.5}}, "ground_state": {"method": "r²SCAN", "program": "our DFT code", "energy_above_hull_meV_per_atom": 26, "magnetic_order": "none"}, "run_times": {"this_property": ["Our DFT code, r²SCAN single point with Bader charges (14 atoms, 450 k-points): 29 s on 16 vCPUs (Intel Xeon)."]}}